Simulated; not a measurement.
{"material": "amorphous SiO₂/largely crystalline HfO₂ with an oxide layer of 75% W and 25% Ce", "family": "dipole layers between amorphous silica and largely crystalline hafnia", "design": {"dopant": "W", "codopant": "Ce", "share": 25}, "added_cations_1e14_per_cm2": {"Ce": 1.81, "W": 5.44}, "method": "Learned potentials made this structure. NEP89 quenched the two films, and PET-MAD relaxed them, and then, with every mass set to 25 u, melted the middle of the stack at 5000 K, held it at 3200 K for 4.5 ps, cooled it to 1400 K in 9 ps and then to 100 K, and relaxed it. r²SCAN at 500 eV (PAW, Γ point, dipole correction) then relaxed it for up to 12 steps, towards 0.12 eV/Å. Atoms tagged 0 stayed where the potentials put them, and those tagged 2 moved as one body. The undoped stacks' and crystalline oxides' values were calculated beforehand in the DFT code, with the same PAW files. A threshold shift is the vacuum step of a blank, which is the same stack with a layer of HfO₂, less this stack's.", "check_against_measurements": "This method missed its check: for six elements, differences between mean shifts were 0.32 V off, where 0.25 was allowed and predicting no change gives 0.44. That supports a large change's direction, and not its size. The other quantities are unchecked. No measured shift was compared for Ce. No measured shift was compared for W.", "limits": "There is no silicon channel, gate metal or fixed charge, and the layer was put at the interface by hand. The potentials have no explicit long-range electrostatics. PET-MAD's energies favour large dipoles more than r²SCAN's do, so it probably exaggerates differences between layers. The slab's free faces can set its gap. The melt's height is fixed by an assumed volume for each oxide, which the added thickness mostly repeats.", "note": "This is one small glass. Its step scatters from glass to glass by 0.6 to 1.2 V, depending on the layer, so only the mean of many is a prediction. A state's shares are as the DFT code divides it among the atoms, and another division would give other shares.", "zero_of_the_shifts": "The blank only adds HfO₂ to HfO₂, which should shift nothing, yet its vacuum step lies 0.26 ± 0.05 V from that of the stack with no layer, for an unknown cause. So the zero of these shifts is unsure by about that much, and those from the blank were mostly more negative than the measured ones.", "threshold_shift_of_all_cells_V": {"mean": -0.38, "standard_error": 0.066, "cells": 123, "mean_from_the_stack_with_no_layer": -0.108}, "r2SCAN": {"vacuum_step_hafnia_less_silica_eV": -1.583, "slab_gap_eV": 1.755, "highest_filled_state_shares": {"Si": 0.0, "O": 0.95, "Hf": 0.05, "W": 0.0, "Ce": 0.0}, "lowest_empty_state_shares": {"Si": 0.0, "O": 0.04, "Hf": 0.0, "W": 0.01, "Ce": 0.95}, "threshold_shift_V": 0.422, "largest_force_left_eV_per_angstrom": 0.074, "dopants": {"Ce": {"effective_coordination_number": 4.55, "oxygen_bond_angstrom": 2.202, "share_of_its_oxygens_on_Si": 0.36, "share_of_its_oxygens_on_Hf": 0.27}, "W": {"effective_coordination_number": 4.25, "oxygen_bond_angstrom": 1.812, "share_of_its_oxygens_on_Si": 0.08, "share_of_its_oxygens_on_Hf": 0.6}}, "Si_O_Si_bridges": 45, "oxygens_on_one_Si": 6, "O_O_bonds": 0}, "structure_from_the_learned_potentials": {"cell_angstrom": [10.5, 10.5, 31.0], "elements": "Si Si O O Si O Si O Si Si O O O O O O Si O O Si O O Si O O O O O Si O O O O Si O O Si Si O O Si O Si Si O O Si Si O O O O O O Si O O O O O O O Si O O Si O Si Si O O Si O O O O O O Hf O Hf O O O Hf O O O O O O O Hf O O Hf O O O Hf O Hf Hf Hf Hf O Hf O Hf Hf O Hf O O O O O Hf O O Hf Hf O O Hf Hf O O O O O O O O O Hf Hf O O O Hf O Hf Hf W O O Ce O O O O O O W O W Ce O W W O O W O O O O O O O O O O", "tags": "010100001110000111011110010011111110011000011100010101100011100111101110222111122111211111221222111121221221211221212112212121111211122211211112111111111111111111111111111111", "positions_angstrom": [[4.026, 0.804, 6.258], [6.639, 2.47, 12.462], [7.85, 9.579, 5.412], [7.139, 6.475, 12.873], [6.425, 9.243, 6.169], [7.815, 1.216, 8.625], [9.622, 6.257, 6.087], [5.628, 2.714, 8.905], [4.304, 7.936, 10.938], [0.682, 2.656, 13.618], [0.127, 8.056, 10.006], [0.784, 2.546, 5.567], [5.471, 4.987, 5.618], [0.204, 5.222, 5.386], [9.85, 6.064, 7.706], [5.186, 7.657, 9.583], [6.691, 1.768, 9.667], [2.057, 9.432, 8.975], [6.724, 6.075, 7.679], [6.258, 6.457, 9.215], [0.192, 4.702, 10.036], [3.511, 3.612, 10.251], [10.012, 4.014, 11.332], [9.876, 7.841, 5.74], [8.093, 5.905, 5.577], [4.56, 9.366, 11.654], [2.8, 4.302, 5.506], [1.184, 4.244, 7.579], [8.159, 6.52, 11.603], [5.798, 0.499, 10.152], [1.601, 6.524, 8.722], [1.672, 1.351, 9.905], [5.365, 3.411, 12.13], [4.671, 3.976, 9.193], [5.57, 5.142, 9.824], [3.598, 0.368, 7.791], [8.024, 10.09, 8.535], [1.661, 7.957, 9.51], [4.733, 6.896, 12.131], [4.524, 2.376, 6.102], [1.084, 0.961, 5.87], [5.212, 10.276, 5.785], [9.383, 9.387, 5.982], [9.604, 8.956, 10.831], [7.438, 3.058, 13.704], [3.792, 1.428, 11.676], [1.238, 4.073, 5.968], [2.177, 0.593, 8.58], [4.113, 4.438, 7.759], [7.454, 0.749, 15.541], [6.049, 7.687, 5.771], [2.743, 7.69, 10.704], [2.629, 0.649, 5.389], [8.315, 9.467, 9.987], [3.824, 3.069, 11.772], [6.734, 9.429, 7.772], [9.28, 9.691, 7.587], [1.032, 0.646, 7.458], [7.375, 2.427, 10.982], [9.974, 2.437, 10.892], [10.15, 1.197, 16.895], [10.432, 10.447, 5.288], [4.257, 4.004, 6.201], [5.823, 8.407, 14.567], [7.556, 6.757, 10.124], [0.579, 1.258, 11.143], [10.375, 10.303, 11.313], [0.467, 5.274, 8.6], [5.038, 0.393, 11.588], [9.053, 7.859, 11.925], [9.329, 8.381, 20.331], [6.55, 6.152, 6.084], [5.483, 9.766, 24.9], [7.948, 8.347, 23.557], [2.933, 9.89, 25.013], [8.417, 1.461, 19.189], [0.989, 6.928, 18.754], [0.001, 1.129, 22.875], [0.403, 4.657, 20.817], [10.456, 9.918, 25.056], [9.784, 1.343, 24.703], [4.961, 5.0, 14.161], [7.356, 0.315, 21.475], [4.116, 4.281, 18.902], [9.551, 4.681, 24.57], [6.223, 8.414, 19.756], [4.157, 2.687, 20.973], [7.081, 6.45, 21.55], [0.266, 4.688, 22.947], [1.162, 6.497, 21.316], [3.044, 6.548, 24.94], [7.972, 4.495, 23.386], [9.179, 1.345, 21.161], [0.548, 3.006, 24.849], [8.417, 6.373, 25.031], [6.704, 9.952, 23.33], [8.666, 8.231, 14.838], [1.508, 2.889, 21.341], [4.233, 6.31, 20.431], [2.966, 6.383, 18.598], [5.512, 1.291, 23.094], [2.361, 1.194, 20.612], [4.188, 8.23, 24.451], [1.877, 3.002, 23.324], [7.812, 7.211, 19.88], [2.7, 8.257, 23.037], [1.589, 9.953, 23.407], [9.364, 5.434, 19.607], [4.239, 1.043, 24.704], [0.226, 5.329, 17.703], [7.801, 6.897, 17.756], [9.61, 8.022, 24.608], [0.357, 6.433, 24.912], [5.304, 8.468, 22.68], [2.778, 4.795, 23.096], [9.304, 3.277, 20.941], [5.765, 1.734, 25.712], [4.568, 8.376, 20.723], [1.606, 9.948, 21.353], [8.635, 2.953, 25.412], [6.914, 6.322, 23.513], [5.256, 4.608, 20.816], [8.023, 0.863, 23.982], [2.067, 5.374, 16.797], [4.307, 4.93, 24.605], [8.158, 3.718, 19.201], [0.271, 4.005, 12.753], [0.554, 9.557, 18.484], [4.875, 6.254, 17.523], [3.464, 3.007, 24.774], [0.238, 8.264, 23.062], [6.63, 6.187, 15.494], [2.9, 8.216, 19.657], [5.536, 6.759, 24.887], [2.718, 1.139, 23.182], [1.671, 6.457, 23.342], [5.679, 1.365, 20.769], [5.358, 4.911, 22.861], [5.996, 4.286, 25.391], [6.726, 3.111, 20.703], [7.308, 9.385, 15.901], [5.546, 9.24, 16.897], [0.835, 8.297, 20.198], [6.825, 2.8, 24.472], [4.121, 8.631, 15.88], [1.484, 4.58, 19.16], [6.923, 3.923, 17.198], [8.465, 2.621, 15.531], [0.8, 6.64, 14.071], [8.772, 5.024, 11.603], [4.178, 10.489, 20.705], [3.792, 7.116, 14.682], [10.436, 7.173, 16.632], [1.465, 3.198, 14.921], [9.832, 6.818, 15.032], [6.105, 0.918, 12.711], [9.73, 0.243, 18.259], [2.683, 4.888, 14.719], [9.285, 5.154, 15.388], [6.532, 5.718, 17.213], [5.512, 6.63, 13.788], [6.686, 5.248, 19.317], [9.49, 3.707, 17.681], [4.036, 2.664, 18.108], [5.456, 1.7, 18.647], [3.335, 10.008, 15.272], [1.312, 1.602, 12.543], [2.922, 3.852, 12.828], [0.194, 0.987, 19.963], [3.985, 2.997, 16.413], [2.614, 1.675, 18.654], [9.864, 1.932, 14.197], [8.435, 9.638, 17.612], [3.046, 7.945, 17.124]]}, "structure_after_r2SCAN": {"cell_angstrom": [10.5, 10.5, 31.0], "elements": "Si Si O O Si O Si O Si Si O O O O O O Si O O Si O O Si O O O O O Si O O O O Si O O Si Si O O Si O Si Si O O Si Si O O O O O O Si O O O O O O O Si O O Si O Si Si O O Si O O O O O O Hf O Hf O O O Hf O O O O O O O Hf O O Hf O O O Hf O Hf Hf Hf Hf O Hf O Hf Hf O Hf O O O O O Hf O O Hf Hf O O Hf Hf O O O O O O O O O Hf Hf O O O Hf O Hf Hf W O O Ce O O O O O O W O W Ce O W W O O W O O O O O O O O O O", "tags": "010100001110000111011110010011111110011000011100010101100011100111101110222111122111211111221222111121221221211221212112212121111211122211211112111111111111111111111111111111", "positions_angstrom": [[4.026, 0.804, 6.258], [6.624, 2.392, 12.456], [7.85, 9.579, 5.412], [7.15, 6.443, 12.865], [6.425, 9.243, 6.169], [7.815, 1.216, 8.625], [9.622, 6.257, 6.087], [5.628, 2.714, 8.905], [4.295, 7.889, 10.962], [0.708, 2.647, 13.604], [0.126, 8.047, 10.003], [0.784, 2.546, 5.567], [5.471, 4.987, 5.618], [0.204, 5.222, 5.386], [9.85, 6.064, 7.706], [5.181, 7.624, 9.609], [6.678, 1.749, 9.659], [2.063, 9.429, 8.993], [6.724, 6.075, 7.679], [6.257, 6.438, 9.216], [0.199, 4.688, 10.031], [3.509, 3.596, 10.25], [10.024, 3.994, 11.322], [9.876, 7.841, 5.74], [8.093, 5.905, 5.577], [4.546, 9.328, 11.649], [2.8, 4.302, 5.506], [1.184, 4.244, 7.579], [8.174, 6.495, 11.591], [5.782, 0.474, 10.121], [1.603, 6.521, 8.719], [1.665, 1.347, 9.903], [5.363, 3.352, 12.127], [4.666, 3.97, 9.192], [5.572, 5.125, 9.832], [3.598, 0.368, 7.791], [8.024, 10.09, 8.535], [1.664, 7.948, 9.515], [4.719, 6.873, 12.188], [4.524, 2.376, 6.102], [1.084, 0.961, 5.87], [5.212, 10.276, 5.785], [9.383, 9.387, 5.982], [9.602, 8.944, 10.827], [7.406, 2.934, 13.724], [3.781, 1.387, 11.645], [1.238, 4.073, 5.968], [2.177, 0.593, 8.58], [4.113, 4.438, 7.759], [7.567, 0.576, 15.581], [6.049, 7.687, 5.771], [2.733, 7.655, 10.719], [2.629, 0.649, 5.389], [8.313, 9.46, 9.987], [3.826, 3.023, 11.756], [6.734, 9.429, 7.772], [9.28, 9.691, 7.587], [1.032, 0.646, 7.458], [7.37, 2.382, 10.984], [9.971, 2.414, 10.9], [10.312, 1.064, 16.93], [10.432, 10.447, 5.288], [4.257, 4.004, 6.201], [5.902, 8.29, 14.659], [7.562, 6.73, 10.122], [0.58, 1.236, 11.143], [10.376, 10.285, 11.317], [0.467, 5.274, 8.6], [5.023, 0.348, 11.554], [9.058, 7.837, 11.923], [9.493, 8.198, 20.381], [6.55, 6.152, 6.084], [5.633, 9.63, 24.996], [8.099, 8.211, 23.654], [3.084, 9.754, 25.11], [8.611, 1.36, 19.239], [1.158, 6.792, 18.769], [0.144, 1.015, 22.969], [0.574, 4.53, 20.939], [10.607, 9.782, 25.153], [9.935, 1.207, 24.8], [4.964, 4.944, 14.149], [7.528, 0.204, 21.575], [4.364, 4.095, 18.967], [9.702, 4.545, 24.667], [6.384, 8.317, 19.897], [4.338, 2.562, 21.096], [7.272, 6.302, 21.636], [0.42, 4.559, 23.045], [1.316, 6.381, 21.401], [3.195, 6.411, 25.037], [8.123, 4.359, 23.483], [9.351, 1.223, 21.221], [0.699, 2.87, 24.946], [8.568, 6.237, 25.128], [6.855, 9.815, 23.427], [8.729, 8.061, 14.933], [1.66, 2.743, 21.444], [4.429, 6.176, 20.504], [3.146, 6.249, 18.689], [5.663, 1.155, 23.191], [2.522, 1.043, 20.728], [4.338, 8.094, 24.548], [2.028, 2.866, 23.421], [7.938, 7.082, 19.939], [2.851, 8.12, 23.134], [1.74, 9.817, 23.503], [9.578, 5.258, 19.645], [4.39, 0.907, 24.8], [0.496, 5.064, 17.847], [7.782, 6.892, 17.796], [9.76, 7.886, 24.705], [0.508, 6.297, 25.009], [5.461, 8.32, 22.781], [2.929, 4.659, 23.193], [9.477, 3.146, 20.999], [5.916, 1.598, 25.808], [4.716, 8.253, 20.832], [1.753, 9.796, 21.452], [8.786, 2.817, 25.509], [7.064, 6.186, 23.61], [5.437, 4.47, 20.889], [8.174, 0.727, 24.079], [2.285, 5.186, 16.882], [4.458, 4.794, 24.702], [8.335, 3.602, 19.237], [0.312, 3.986, 12.727], [0.72, 9.425, 18.52], [4.981, 6.143, 17.604], [3.614, 2.871, 24.871], [0.393, 8.114, 23.177], [6.663, 6.018, 15.529], [3.063, 8.074, 19.742], [5.687, 6.623, 24.984], [2.868, 1.002, 23.279], [1.822, 6.321, 23.439], [5.845, 1.234, 20.87], [5.515, 4.771, 22.952], [6.146, 4.15, 25.488], [6.896, 2.983, 20.728], [7.411, 9.246, 16.039], [5.618, 9.171, 16.968], [0.994, 8.155, 20.213], [6.976, 2.664, 24.569], [4.194, 8.547, 15.951], [1.76, 4.475, 19.349], [7.073, 3.814, 17.278], [8.47, 2.527, 15.526], [0.858, 6.506, 14.195], [8.787, 5.002, 11.607], [4.34, 10.355, 20.824], [3.837, 7.063, 14.72], [10.229, 6.59, 16.723], [1.472, 3.194, 14.925], [9.789, 6.568, 15.017], [6.087, 0.847, 12.684], [9.906, 0.128, 18.307], [2.695, 4.893, 14.681], [9.08, 4.962, 14.892], [6.627, 5.61, 17.262], [5.554, 6.573, 13.814], [6.886, 5.15, 19.373], [9.627, 3.594, 17.648], [4.245, 2.456, 18.211], [5.648, 1.466, 18.76], [3.369, 9.907, 15.359], [1.321, 1.571, 12.545], [2.923, 3.788, 12.83], [0.361, 0.828, 20.033], [4.208, 2.673, 16.51], [2.792, 1.513, 18.784], [9.886, 1.924, 14.183], [8.574, 9.537, 17.705], [3.152, 7.828, 17.198]]}, "run_times": ["melt and quench of 2 cells with the learned potential PET-MAD, 64 runs (174 atoms): 2,205 to 5,605 s each on 4 vCPUs (AMD EPYC, Intel Xeon).", "r²SCAN relaxation, 128 runs (174 atoms): 479 to 16,549 s each on 16 vCPUs (AMD EPYC, Intel Xeon).", "HSE06 single point, 4 runs (174 atoms): 662 to 1,140 s each on 16 vCPUs (AMD EPYC, Intel Xeon)."]}